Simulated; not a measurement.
{"material": "Sc2Au2Sn", "space_group": "P4/mbm (127)", "method": "Plane-wave PAW DFT in our DFT code, on a perfect, fully ordered crystal, which may really be disordered, or stable only at another pressure or temperature. The main method, r²SCAN, relaxed it at 0 K within its space group, and searched its primitive cell for a lower electronic or magnetic state. Its Fermi surface is in r²SCAN, PBEsol, LAK (the meta-GGA of Lebeda, Aschebrock and Kümmel), HSE06 and r²SCAN with spin–orbit coupling, all from that structure and any moments, with no further search. Spin–orbit coupling is left out unless it's named. The interpolated bands were cut into sheets at a row of energies, for a thermal mean at 295 K, and Chambers's formula was summed over the electrons' semiclassical orbits on them, without magnetic breakdown. Except in any section on phonons, the scattering isn't calculated. Every state is assumed to have either the same mean free path λ or the same relaxation time, whose size then cancels from the weak-field Hall coefficient.", "definitions": "The Hall tensor R is that of E = (R B) × J, and is negative for electrons. Its mean is a third of its trace. The Hall density is 1/|eR|, from that mean, and counts the carriers only for a single round pocket. ρλ is the resistivity times an equal path, and its mean is that of the mean conductivity. The Hall mobility is the size of the mean R over the mean resistivity, so in an anisotropic metal it mixes directions. It's left out where the anisotropy is extreme, or puts it above the mobility for every choice of axes. The ballistic conductance is per area of the named plane. x lies along a, y in the plane of a and b, and z at right angles to both.", "tests": "Our tests, as shares of a Hall tensor's largest component (or of 0.5e-10 m³/C, if that is more), for assumed scattering: in the main method, finer meshes and sheets moved about 4,000 metals' tensors at 0 K by a median 0.3%, about one in 100 by over 10%, and the worst by 56%. Our own sum over the triangles stands in for the orbits where the usual sheets failed, where ρλ differs over tenfold between directions, or where the tensors at 0 and 295 K lie very far apart. In PBEsol, VASP with BoltzTraP2 repeated 131 cells of up to 8 atoms within a median 2.5% for equal paths and 5% for equal times, though a tenth were over about 20% off, and the worst 73%. The finer settings moved the mean transverse magnetoresistance at 100 T nm by a median 0.3% of itself and up to 20%, where it's over 0.001%. HSE06's k-mesh is twice as coarse as the others', and neither it nor the phonons' meshes were tested.", "lab_check": "Our Hall coefficients missed their lab check, which was fixed beforehand for equal paths. In 15 nonmagnetic compounds at room temperature, two of them silicides and none an aluminide, the main method's differed from the measured ones by a median 59%, with one sign wrong, and 5 of 14 elements' signs were wrong too. For equal times the compounds' differed by 57%, with no sign wrong. With the phonons' own scattering they differed by 39%, with no sign wrong, in the 14 that gave a value. Most of the measurements are of films or were read off figures, and three doubtful ones were left out. Other studies of three of our worst misses, which we looked for only afterwards, differ from those used by up to tenfold and lie nearer to ours, so these figures may overstate our errors up to twofold.", "doubts": ["Some of these results are doubtful; see the notes after them."], "with_the_phonons'_scattering": "Its phonons weren't calculated, so its stability is unchecked too.", "Hall_coefficient_at_295_K_for_assumed_scattering_1e-10_m3_C": {"r²SCAN": {"equal_mean_free_paths": {"field along a": -1.52, "field along c": 8.48, "mean": 1.82}, "equal_relaxation_times": {"field along a": -1.25, "field along c": 3.5, "mean": 0.331}}, "PBEsol": {"equal_mean_free_paths": {"field along a": -1.24, "field along c": 5.72, "mean": 1.08}, "equal_relaxation_times": {"field along a": -1.17, "field along c": 2.43, "mean": 0.032}}, "LAK": {"equal_mean_free_paths": {"field along a": -1.51, "field along c": 9.53, "mean": 2.17}, "equal_relaxation_times": {"field along a": -1.25, "field along c": 4.35, "mean": 0.613}}, "HSE06": {"equal_mean_free_paths": {"field along a": -1.84, "field along c": 10.5, "mean": 2.29}, "equal_relaxation_times": {"field along a": -1.26, "field along c": 6.99, "mean": 1.49}}, "r²SCAN with spin–orbit coupling": {"equal_mean_free_paths": {"field along a": -1.58, "field along c": 11.1, "mean": 2.64}, "equal_relaxation_times": {"field along a": -1.38, "field along c": 5.78, "mean": 1.0}}}, "its_mean_for_equal_paths": {"sign": "All 5 methods with a value have it positive, though they share that assumption.", "range_across_methods_1e-10_m3_C": 1.56, "as_percent_of_their_mean_size": 78.0}, "from_that_mean": {"r²SCAN": {"sign": "as of holes", "Hall_density_1e22_per_cm3": 3.44, "Hall_density_per_atom": 0.699, "Hall_mobility_for_each_nm_of_path_cm2_V_s": 0.981}, "PBEsol": {"sign": "as of holes", "Hall_density_1e22_per_cm3": 5.77, "Hall_density_per_atom": 1.17, "Hall_mobility_for_each_nm_of_path_cm2_V_s": 0.591}, "LAK": {"sign": "as of holes", "Hall_density_1e22_per_cm3": 2.88, "Hall_density_per_atom": 0.586, "Hall_mobility_for_each_nm_of_path_cm2_V_s": 1.16}, "HSE06": {"sign": "as of holes", "Hall_density_1e22_per_cm3": 2.73, "Hall_density_per_atom": 0.555, "Hall_mobility_for_each_nm_of_path_cm2_V_s": 1.2}, "r²SCAN with spin–orbit coupling": {"sign": "as of holes", "Hall_density_1e22_per_cm3": 2.36, "Hall_density_per_atom": 0.481, "Hall_mobility_for_each_nm_of_path_cm2_V_s": 1.38}}, "by_band_in_r²SCAN_for_equal_paths": {"about": "The bands near the Fermi level, upwards in energy, but for those with next to no part. Two that a screw axis sticks together on a face of the zone count as one.", "bands": [{"percent_of_the_conductivity": 8.1, "part_of_the_mean_Hall_coefficient_1e-10_m3_C": 3.75}, {"percent_of_the_conductivity": 43.6, "part_of_the_mean_Hall_coefficient_1e-10_m3_C": 2.21}, {"percent_of_the_conductivity": 34.8, "part_of_the_mean_Hall_coefficient_1e-10_m3_C": -0.279}, {"percent_of_the_conductivity": 13.5, "part_of_the_mean_Hall_coefficient_1e-10_m3_C": -3.87}]}, "magnetoresistance": {"about": "The rise of the resistivity in a field, in % and to no finer than 0.001, for equal paths. It depends only on the field times the path. A mean is over fields and currents along x, y and z. These values have no lab check.", "transverse_mean": {"r²SCAN": {"100 T nm": 1.2, "1000 T nm": 41.0}, "PBEsol": {"100 T nm": 1.3, "1000 T nm": 42.0}, "LAK": {"100 T nm": 1.2, "1000 T nm": 41.0}, "HSE06": {"100 T nm": 1.4, "1000 T nm": 43.0}, "r²SCAN with spin–orbit coupling": {"100 T nm": 0.93, "1000 T nm": 42.0}}, "longitudinal_mean": {"r²SCAN": {"100 T nm": 0.67, "1000 T nm": 13.0}, "PBEsol": {"100 T nm": 0.7, "1000 T nm": 14.0}, "LAK": {"100 T nm": 0.67, "1000 T nm": 13.0}, "HSE06": {"100 T nm": 0.67, "1000 T nm": 12.0}, "r²SCAN with spin–orbit coupling": {"100 T nm": 0.44, "1000 T nm": 10.0}}, "in_r²SCAN_at_100_T_nm": {"field along x": {"current along x": 0.97, "current along y": 2.3, "current along z": 0.56}, "field along y": {"current along x": 2.3, "current along y": 0.97, "current along z": 0.56}, "field along z": {"current along x": 0.75, "current along y": 0.75, "current along z": 0.075}}}, "Fermi_surface": {"r²SCAN": {"rho_lambda_1e-16_ohm_m2": {"along a": 42.5, "along c": 8.7, "mean": 18.5}, "mean_speed_1e5_m_s": 6.52, "ballistic_conductance_1e15_S_m2": {"(001)": 0.634, "(100)": 0.228, "(110)": 0.22, "(101)": 0.596, "(111)": 0.565}}, "PBEsol": {"rho_lambda_1e-16_ohm_m2": {"along a": 39.7, "along c": 8.81, "mean": 18.3}, "mean_speed_1e5_m_s": 5.92, "ballistic_conductance_1e15_S_m2": {"(001)": 0.633, "(100)": 0.241, "(110)": 0.233, "(101)": 0.595, "(111)": 0.564}}, "LAK": {"rho_lambda_1e-16_ohm_m2": {"along a": 43.5, "along c": 8.75, "mean": 18.7}, "mean_speed_1e5_m_s": 6.7, "ballistic_conductance_1e15_S_m2": {"(001)": 0.63, "(100)": 0.225, "(110)": 0.216, "(101)": 0.591, "(111)": 0.56}}, "HSE06": {"rho_lambda_1e-16_ohm_m2": {"along a": 46.6, "along c": 8.69, "mean": 19.0}, "mean_speed_1e5_m_s": 7.89, "ballistic_conductance_1e15_S_m2": {"(001)": 0.627, "(100)": 0.209, "(110)": 0.204, "(101)": 0.589, "(111)": 0.558}}, "r²SCAN with spin–orbit coupling": {"rho_lambda_1e-16_ohm_m2": {"along a": 46.2, "along c": 8.79, "mean": 19.1}, "mean_speed_1e5_m_s": 6.22, "ballistic_conductance_1e15_S_m2": {"(001)": 0.624, "(100)": 0.211, "(110)": 0.207, "(101)": 0.584, "(111)": 0.553}}}, "at_0_K": {"Hall_coefficient_1e-10_m3_C": {"r²SCAN": {"equal_mean_free_paths": {"field along a": -1.53, "field along c": 8.72, "mean": 1.89}, "equal_relaxation_times": {"field along a": -1.25, "field along c": 3.54, "mean": 0.35}}}, "largest_change_of_a_component_with_finer_meshes_and_sheets_in_r²SCAN": {"equal_mean_free_paths": {"1e-10_m3_C": 0.009, "percent_of_the_largest_component": 0.1}, "equal_relaxation_times": {"1e-10_m3_C": 0.009, "percent_of_the_largest_component": 0.3}}}, "copper_calculated_likewise": {"Hall_coefficient_at_295_K_1e-10_m3_C": {"with_the_phonons'_scattering": {"r²SCAN": -0.399, "PBEsol": -0.389, "RPBE": -0.477}, "equal_mean_free_paths": {"r²SCAN": -0.357, "PBEsol": -0.358, "LAK": -0.35, "HSE06": -0.375}, "equal_relaxation_times": {"r²SCAN": -0.452, "PBEsol": -0.453, "LAK": -0.444, "HSE06": -0.472}}, "transverse_magnetoresistance_at_100_T_nm_percent": {"r²SCAN": 0.027, "PBEsol": 0.027, "LAK": 0.027, "HSE06": 0.028}}, "structure_in_r²SCAN": {"conventional_cell": {"lengths_A": [7.605, 7.605, 3.5176], "angles_deg": [90.0, 90.0, 90.0]}, "primitive_vectors_A": [[7.605, 0.0, 0.0], [0.0, 7.605, 0.0], [0.0, 0.0, 3.5176]], "fractional_sites": [["Sc", 0.1669, 0.6669, 0.0], ["Sc", 0.8331, 0.3331, 0.0], ["Sc", 0.3331, 0.1669, 0.0], ["Sc", 0.6669, 0.8331, 0.0], ["Au", 0.37, 0.87, 0.5], ["Au", 0.63, 0.13, 0.5], ["Au", 0.13, 0.37, 0.5], ["Au", 0.87, 0.63, 0.5], ["Sn", 0.0, 0.0, 0.5], ["Sn", 0.5, 0.5, 0.5]]}, "notes_on_the_results": {"doubts": ["In HSE06 the program warned of a possible lower state, with a gap or unpaired spins, though true metals can get that warning too. None was searched for.", "In r²SCAN its bands' parts of the mean Hall coefficient for equal paths nearly cancel, so unequal scattering could change even its sign.", "In r²SCAN its ρλ differs 4.9-fold between directions, so a polycrystal's Hall coefficient can lie far from this mean."]}, "run_times": ["r²SCAN relaxation of the crystal, with a search for lower electronic states, in our DFT code (10 atoms): 118 s on 32 vCPUs (Intel Xeon).", "r²SCAN Fermi sheets at 295 K, with their orbits in a magnetic field, in our DFT code (10 atoms): 137 s on 16 vCPUs (AMD EPYC).", "r²SCAN Fermi sheets at 0 K, with their orbits in a magnetic field, in our DFT code, 2 runs (10 atoms): 46 to 78 s each on 16 vCPUs (AMD EPYC 9755, Intel Xeon).", "PBEsol Fermi sheets at 295 K, with their orbits in a magnetic field, in our DFT code (10 atoms): 98 s on 16 vCPUs (Intel Xeon).", "LAK Fermi sheets at 295 K, with their orbits in a magnetic field, in our DFT code (10 atoms): 131 s on 16 vCPUs (Intel Xeon).", "HSE06 Fermi sheets at 295 K, with their orbits in a magnetic field, in our DFT code (10 atoms): 191 s on 16 vCPUs (AMD EPYC 9755).", "r²SCAN with spin–orbit coupling Fermi sheets at 295 K, with their orbits in a magnetic field, in our DFT code (10 atoms): 197 s on 16 vCPUs (Intel Xeon)."]}